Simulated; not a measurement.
{"formula": "Sr2Pb", "space_group": "Pnma", "property": "refractive index and optical absorption", "method": {"name": "r²SCAN by independent particles, moved to HSE06's gap, without excitons, local fields, phonons or spin–orbit coupling", "program": "dft", "known_error": "In our test on PbTe, whose gap spin–orbit coupling nearly closes, this method falsely made it a solar cell of 28% efficiency."}, "notes": ["If p, d or f levels of Pb form a band edge, spin–orbit coupling mixes them, which can shrink the spread between polarisations.", "The remaining notes are on the crystal's structure and ground state.", "The ground state's two gaps alone don't show whether spin–orbit coupling has inverted the bands.", "Without spin–orbit coupling, the gap in r²SCAN of a compound of Pb, Bi or Po can be far wider than the real one, as it is in PbTe and Bi₂Te₃.", "With spin–orbit coupling a gap in r²SCAN is usually too narrow, unless the bands are inverted, so it needn't be nearer the real one than the gap without."], "caution": "Some of these results are doubtful; see the notes after them.", "values": {"refractive_index_at_long_wavelengths": 4.13, "electronic_permittivity": 17.1, "refractive_index_at_589_nm": 3.26, "refractive_index_at_589_nm_by_polarisation": {"along a": 3.26, "along b": 3.34, "along c": 3.22}, "birefringence_at_long_wavelengths": 0.249, "birefringence_at_589_nm": 0.12, "abbe_number": null, "onset_of_direct_absorption_at_1_per_μm_eV": 0.62, "onset_above_band_gap_eV": 0.36, "onset_of_direct_absorption_at_10_per_μm_eV": 1.2, "direct_absorption_at_589_nm_per_μm": 72, "efficiency_of_an_ideal_solar_cell_0.5_μm_thick_by_direct_absorption_percent": 2.9}, "structure": {"cell": {"a": 8.518, "b": 5.429, "c": 10.152}, "sites": [["Sr", "4c", 0.0198, 0.25, 0.1797], ["Sr", "4c", 0.1548, 0.25, 0.575], ["Pb", "4c", 0.2517, 0.25, 0.895]], "relaxed_in": "r²SCAN", "starting_structure": "a measured one from the Crystallography Open Database"}, "ground_state": {"method": "r²SCAN", "program": "dft", "energy_above_hull_meV_per_atom": 0, "magnetic_order": "none"}, "notes_on_the_results": {"notes": ["Spin–orbit coupling takes much of HSE06's gap, so this spectrum, which lacks it, may be far from the real one.", "Every transition is moved down by 0.13 eV, which makes the least direct gap 0.26 eV, as in HSE06. That is also its band gap.", "The transition across r²SCAN's least direct gap, at Γ, is allowed: its Kane energy 2|p|²/m is 2.76 eV, as a mean over polarisations (8.3 along a, 0.00 along b and 0.00 along c).", "Direct absorption that is under 1 per μm, but can still matter in a thick piece, begins at the least direct gap of 0.26 eV.", "Some polarisation reaches 1 per μm at 0.39 eV, and at 0.95 eV all of them do, a spread of 0.57 eV. By axis, it is first reached at 0.39 eV along a, 0.61 eV along b and 0.95 eV along c.", "Up to 7 eV, the mean ε₂, smoothed, has a peak of 25 at 1.8 eV.", "Light of 589 nm lies above the direct gap, so the index there is the real part of a complex one, which we haven't tested and which can change fast with the wavelength. The mean index doesn't rise from 656 nm to 486, where it is 3.87 and 2.49, so it has no Abbe number.", "Sunlight (AM1.5G) offers 69.0 mA/cm² above the band gap of 0.26 eV, of which a film 500 nm thick on a mirror, with no reflection at its front, absorbs 63.5. With only the radiative loss of a perfect absorber with that gap, a film's efficiency would be 2.9%.", "Spin–orbit coupling, which is left out, narrows the least direct gap by 0.16 eV, and may move the onsets by as much. A solar cell's efficiency could be far from this one.", "Spin–orbit coupling may invert these bands, which would make this spectrum's edge false.", "The onsets share the error of HSE06's gap. In our tests on 27 semiconductors to which it gave under 1 eV, HSE06 missed the measured gap by 0.2 eV on average."]}, "run_times": {"this_property": ["HSE06 single point with band energies (12 atoms, 32 k-points, bands at 2 k-points): 19 s on 32 vCPUs (AMD EPYC).", "r²SCAN single point with independent-particle optics, 2 runs (12 atoms, 72 k-points): 37 s (1 k-point for the optics, 57 empty bands) and 24 min (119 empty bands) on 4 vCPUs (AMD EPYC).", "Together these used 1.8 vCPU-hours."]}}